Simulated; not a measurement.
{"formula": "RbNaScCl5", "space_group": "C2/c", "property": "refractive index and optical absorption", "method": {"name": "r²SCAN+rVV10 by independent particles, moved to HSE06's gap, without excitons, local fields, phonons or spin–orbit coupling", "program": "dft", "known_error": "In our tests on 54 crystals with direct gaps over 1.2 eV, it missed the refractive index measured below the gap by 3% on average, while Abbe numbers were about a quarter too high, and absorption near the edge was often only half the measured."}, "notes": ["The onsets rest on HSE06's gap, which is too narrow in such halides, and leave out excitons, which lower a real edge and so take back part of that error. In our tests on five, that gap lay from 1.5 eV under the measured edge of absorption to 0.3 above it.", "Coordinates of k are in the reciprocal axes of the conventional cell.", "The remaining notes are on the crystal's structure and ground state.", "The gap of a halide in r²SCAN+rVV10 is typically 25 to 35% too narrow, by our tests."], "values": {"refractive_index_at_long_wavelengths": 1.66, "electronic_permittivity": 2.77, "refractive_index_at_589_nm": 1.69, "refractive_index_at_589_nm_by_polarisation": {"along c": 1.68, "perpendicular to the bc plane": 1.7, "along b": 1.7}, "birefringence_at_long_wavelengths": 0.021, "birefringence_at_589_nm": 0.023, "abbe_number": 34, "onset_of_direct_absorption_at_1_per_μm_eV": 5.36, "onset_above_band_gap_eV": 0.15, "onset_of_direct_absorption_at_10_per_μm_eV": 5.59, "direct_absorption_at_589_nm_per_μm": 0, "efficiency_of_an_ideal_solar_cell_0.5_μm_thick_by_direct_absorption_percent": 0.0}, "structure": {"cell": {"a": 8.116, "b": 12.281, "c": 9.444, "beta": 104.97}, "sites": [["Rb", "4e", 0, 0.3441, 0.25], ["Na", "4e", 0, 0.6713, 0.25], ["Sc", "4a", 0, 0, 0], ["Cl", "4e", 0, 0.0716, 0.25], ["Cl", "8f", 0.0992, 0.1836, 0.5867], ["Cl", "8f", 0.1977, 0.444, 0.9663]], "relaxed_in": "r²SCAN+rVV10", "starting_structure": "a calculated one from the Alexandria database"}, "ground_state": {"method": "r²SCAN+rVV10", "program": "dft", "energy_above_hull_meV_per_atom": 58, "magnetic_order": "none"}, "notes_on_the_results": {"notes": ["Every transition is moved up by 1.13 eV, which makes the least direct gap 5.25 eV, as in HSE06. The band gap in HSE06 is 5.22 eV, and without phonons nothing is absorbed between the two.", "The transition across r²SCAN+rVV10's least direct gap, at a point near k = (0, 0.22, 0), is weak: its Kane energy 2|p|²/m is 0.04 eV, as a mean over polarisations. The first transition at that point whose mean Kane energy is 1 eV or more lies 0.84 eV higher.", "The polarisations' onsets lie close together: their spread, from where one reaches 1 per μm to where all do, is 0.06 eV.", "Up to 12 eV, the mean ε₂, smoothed by 0.1 eV, has peaks of 3.6 at 6.0 eV, 2.1 at 7.6 eV, 2.4 at 8.5 eV and 2.2 at 9.0 eV."]}, "run_times": {"this_property": ["HSE06 single point with band energies (16 atoms, 12 k-points, bands at 6 k-points): 19 s on 16 vCPUs (Intel Xeon).", "r²SCAN+rVV10 single point with independent-particle optics (16 atoms, 45 k-points, 155 bands, k·p interpolation between the k-points): 1.8 min on 4 vCPUs (Intel Xeon).", "r²SCAN+rVV10 single point with independent-particle optics (16 atoms, 45 k-points, 1 k-point for the optics, 50 empty bands): 51 s on 4 vCPUs (Intel Xeon).", "Together these used 16 vCPU-minutes."]}}